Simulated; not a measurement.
{"formula": "Ti3Ir2Cu", "space_group": "Cmmm", "property": "optical response and colour of a metal", "method": {"name": "r²SCAN", "program": "dft", "known_error": "In our tests on 21 metals, its reflectance near 633 nm missed the measured one by 4 percentage points in the median, but by 19 to 28 in copper, TiN and AuAl₂, and in an earlier test by 38 in VN."}, "notes": ["The spectrum is that of independent particles, without local fields or spin–orbit coupling. The free electrons' damping isn't calculated, but taken as 0.1 eV. The transitions between bands are smeared by 0.1 eV, and their lifetimes, which would smooth peaks and dips, are left out.", "A reflectance is a flat surface's at normal incidence, and the colour is that of its mirror reflection in daylight. They and ε are means over polarisations. The film is free-standing and has that mean ε, and the sunlight is AM1.5G. The sphere is far smaller than the wavelength, and a value for a range is a mean over photon energy. The dip is the lowest clear local minimum from 390 to 750 nm, and its place is only rough.", "The lowest plasmon is taken as the first energy at which ε₁ rises through zero with an ε₂ under 2, or under 5 if that zero is sharp. The strongest peak of energy loss can lie far higher. Over 8 eV ε₁ often grazes zero, so the plasmon can be many eV wide, and another zero could have counted. Its energy hasn't been tested against measurement."], "caution": "The crystal's structure or ground state is in some doubt; see the notes after the results.", "values": {"unscreened_plasma_energy_of_free_electrons_eV": 3.43, "least_unscreened_plasma_energy_over_polarisations_eV": 2.93, "polarisation_of_plasmon_and_onset": "along c", "lowest_plasmon_eV": 14.49, "interband_onset_eV": null, "reflectance_percent": {"450 nm": 43, "550 nm": 47, "633 nm": 56, "650 nm": 57}, "permittivity_at_633_nm": {"ε1": 0.41, "ε2": 21}, "dip_in_reflectance": {"wavelength_nm": 470, "reflectance_percent": 42}, "interband_ε2": {"0.5 eV": 45, "0.75 eV": 40, "1 eV": 39, "1.25 eV": 40, "1.5 eV": 33, "2 eV": 20, "3 eV": 17, "5 eV": 13}, "colour_CIELAB": {"L*": 75, "a*": 5, "b*": 5, "C*": 7}, "sunlight_absorbed_by_an_opaque_piece_percent": 44, "daylight_through_a_10_nm_film_percent": 26, "width_of_hyperbolic_range_eV": 0.0, "absorption_of_a_small_sphere_in_water_um2_per_um3": {"400 to 700 nm": 12, "700 to 1350 nm": 4.0}, "mean_interband_ε2_from_800_to_2500_nm": 39}, "structure": {"cell": {"a": 4.435, "b": 13.303, "c": 2.973}, "sites": [["Ti", "2a", 0, 0, 0], ["Ti", "4i", 0, 0.3376, 0], ["Ir", "4j", 0, 0.1691, 0.5], ["Cu", "2c", 0.5, 0, 0.5]], "relaxed_in": "r²SCAN", "starting_structure": "a calculated one from the Alexandria database"}, "ground_state": {"method": "r²SCAN", "program": "dft", "energy_above_hull_meV_per_atom": 12, "magnetic_order": "none"}, "notes_on_the_results": {"notes": ["The free electrons' plasma energy is 3.43 eV (3.4 along a, 2.9 along b and 3.9 along c). The plasmon is given for light polarised along c, where the crystal conducts best. That polarisation's ε₁ first rises through zero at 0.59 eV, but with an ε₂ of 46 that is too damped to count as a plasmon. The lowest zero that is sharp, or has little loss, is the plasmon at 14.49 eV.", "Up to 8 eV, the mean ε₂ of the transitions between bands has a local peak of 23 at 3.6 eV. For light polarised along c, the ε₂ of the transitions between bands is already over 1 at 0.3 eV, the lowest energy that is looked at, so no onset is given. A clear window, in which it stays under 1 just above the plasmon, is looked for only where the plasmon lies under 5 eV.", "At 633 nm, by axis, ε is −2.0 + 18i along a, −5.7 + 19i along b and 8.9 + 27i along c. Depending on the polarisation, it reflects 54% along a, 59% along b and 54% along c, a contrast of 5 points.", "Between 0.5 and 5 eV, a small sphere of it in water absorbs with its most prominent peak at 2.48 eV, where its cross-section for each volume is 14 μm² per μm³ and ε is 2.8 + 11i for the polarisation that absorbs most. By 5 eV that cross-section has risen further, to 39. The sphere's plasmon needs ε₁ near −3.5 and a small ε₂.", "From 1.40 eV to 2.21 eV, ε₁ is negative for one polarisation and positive for another, and that is the widest of several such stretches. But to count as hyperbolic it has to be larger in size than ε₂ in both, and no such range is 0.05 eV wide. Within that stretch it comes nearest at 1.88 eV, where ε is −2.5 + 20i along a, −7.0 + 22i along b and 11 + 26i along c.", "The remaining notes are on the crystal's structure and ground state.", "The crystal's relaxation moved far from the starting structure."]}, "run_times": {"this_property": ["r²SCAN single point with independent-particle optics (6 atoms, 640 k-points, 160-point k-mesh for the optics, 100 bands, k·p interpolation between the k-points): 62 s on 4 vCPUs (AMD EPYC)."]}}